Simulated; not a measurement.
{"film": "amorphous In–Ga–Zn oxide (In:Ga:Zn = 1:3:2)", "defect": "an oxygen vacancy", "method": "Plane-wave PAW DFT in VASP 6.6.1, with the potentials In_d, Ga_d_GW, Zn, O and H, at 450 eV, in a periodic amorphous cell of about 72 metal atoms, made self-consistent at the one k-point (¼, ¼, ¼). Each run begins with a rough one in PBEsol, which in a charged cell gives a BRMIX warning, as it starts from neutral atoms. Every run is a single point at a structure that r²SCAN relaxed in our DFT code, in a cell that a learned potential had quenched. A defect's structure is a minimum from a search about one site. It needn't be the lowest there, nor its charge the stable one. The cell has one defect for about 100 O, and a uniform background cancels any charge. Its O are matched to the perfect film's by the least movement, which also names any vacant site, and a distance from the defect is from the nearest of that site and its H. r²SCAN and LAK are meta-GGAs, and HSE06 is a screened hybrid. A hyperfine coupling, as ESR or ENDOR sees it, is between the cell's one unpaired electron and a nucleus, with the atoms at rest, scalar relativity and no spin–orbit coupling. It has an isotropic (Fermi contact) part and a dipolar one, and its principal values include both. The core's polarisation is included for O, and left out for the metals. The nuclear g-factors are 5.586 for ¹H, −0.758 for ¹⁷O, 1.231 for ¹¹⁵In, 1.344 for ⁶⁹Ga and 0.350 for ⁶⁷Zn, from PySCF's table. An atom's spin is that within its own sphere, so the atoms' spins add up to less than one, and H's small sphere holds only about 37% of a neutral H atom's. The spread is the share of the atoms over which the spin lies, by the participation ratio of their spins' sizes. The pattern's standard deviation is that in field of all the ESR lines together, resolved splittings included, from the couplings of all the cell's In, Ga and H, taken as those isotopes, over all directions, at a g of 2 and in a much greater field. It isn't one line's width, and where one nucleus gives most of it, ESR may see separate lines. In, Ga and Zn count as bonded to O within 2.65, 2.35 and 2.5 Å, and to H within 2.45, 2.2 and 2.25, and H to O within 1.3.", "film's_making": "The film is modelled by 8 cubic, periodic and stoichiometric cells of 168 atoms, with no surface and no hydrogen of their own. A learned potential cooled each from a melt, at 10 K/ps from 1,900 to 700 K, at no pressure. r²SCAN relaxed the cells to zero pressure, though a cube keeps a shear stress of about 1 GPa, and aged them: it put a vacancy (neutral, and +2) or a proton at each O, or a hydride beside each metal atom, relaxed, undid that and relaxed again, and kept any form that was over 0.04 eV lower with no O–O or metal–metal bond. A wider search can still find lower ones. A sputtered or ALD film isn't made so, and its structure may differ.", "known_errors": "Such a form is almost never the stable one, and many sites have none. Of about 2,100, 99% lay over the mean of the two neighbouring charges in HSE06, and a neutral H atom by 1.7 to 3.2 eV. In eight small radicals in r²SCAN, each element's largest principal values were on average within 3% of those of PySCF with all electrons. In another, whose spin lies in a p orbital of O, r²SCAN's isotropic part there was 50% too large, and HSE06's 4%. At a Zn with spin in its d shell, the core's term that is left out can exceed the isotropic coupling. In six defects' cells in r²SCAN, four k-points moved the largest isotropic coupling by at most 3%, though in three the gap closed, so a larger cell, which wasn't tried, might not hold the electron so. LAK's and HSE06's values are at r²SCAN's structure, and would differ at their own. No second code has repeated a film.", "lab_check": "Against the largest principal values at ten nuclei, of interstitial Zn in ZnSe, H in CaF₂, muonium in MgO and the radicals ZnH, GaO and InO, HSE06's median miss was 5%, with eight within 30%, which passes our bars of 15% and three quarters. r²SCAN's was 5%, and LAK's 6%. But the only Ga and In among them, in GaO and InO, were 46 and 68% too small in HSE06, 30 and 44% in r²SCAN, and 10 and 12% in LAK. We found no measured coupling of a vacancy, or in a film.", "series": "Hyperfine couplings: oxygen vacancies in amorphous In–Ga–Zn oxide (In:Ga:Zn = 1:3:2)", "cell": {"name": "cell 6, site 134, from a later search", "atoms_with_no_defect": "In12 Ga36 Zn24 O96", "side_Å": 12.77, "film's_density_g/cm³": 5.48}, "charge": "+1", "metals_about_the_vacant_site_in_the_perfect_film": "Ga2Zn", "atoms_within_4_Å_of_the_defect_or_described_below,_by_their_numbers_in_this_cell,_xyz_in_Å": "the vacant site: 0.00 0.00 0.00; Ga 16: 0.64 -1.31 0.94; Ga 15: -0.32 0.34 -1.76; Zn 53: -1.82 0.25 0.67; O 97: 0.99 1.57 -0.88; O 107: -2.00 0.91 -1.22; Ga 38: 0.55 2.60 0.62; O 138: 2.41 -0.97 0.89; O 159: 0.98 1.67 2.11; O 151: -1.13 -1.27 -2.31; O 164: -1.30 2.49 0.78; O 75: 0.05 -2.92 0.16; O 155: -2.57 -1.54 0.33; O 93: 0.64 -1.29 2.84; O 129: -2.10 0.50 2.57; Zn 67: -1.69 -2.76 -0.94; O 146: 0.52 0.95 -3.26; In 1: -0.25 0.61 3.62; Ga 22: 1.81 2.06 -2.52; O 99: 2.95 -1.14 -2.04; Zn 55: -3.15 -0.43 -2.29; In 6: 3.84 -1.92 -0.26", "electrons": "one more than O²⁻, OH⁻, H⁻ and H₂ need", "spin's_spread": {"r²SCAN": 0.047, "LAK": 0.047, "HSE06": 0.041}, "atom_with_the_most_spin_in_its_sphere": {"r²SCAN": "Ga 16", "LAK": "Ga 16", "HSE06": "Ga 16"}, "nuclei,_which_are_any_H_and_the_atoms_with_the_most_spin_or_contact_density": [{"nucleus": "⁶⁹Ga of atom 16", "neighbours": "O at 1.81, 1.88 and 1.90 Å; nearest metal Zn at 2.92 Å", "from_the_defect_Å": 1.73, "in_the_perfect_film": "O at 1.80, 1.82, 1.88 and 1.90 Å; nearest metal In at 3.11 Å", "moved_from_there_Å": 0.16, "spin_in_s,_p_and_d": {"r²SCAN": "0.085 0.105 0.009", "LAK": "0.086 0.103 0.008", "HSE06": "0.089 0.108 0.011"}, "isotropic_coupling_MHz": {"r²SCAN": 1627, "LAK": 1663, "HSE06": 1669}, "principal_values_MHz": {"r²SCAN": [1557, 1560, 1763], "LAK": [1590, 1592, 1808], "HSE06": [1597, 1600, 1810]}}, {"nucleus": "¹⁷O of atom 75", "neighbours_(and_how_many_O_each_metal_has)": "Ga at 1.88 Å (3 O), Ga at 2.01 Å (4 O), Zn at 2.07 Å (5 O), In at 2.30 Å (5 O)", "from_the_defect_Å": 2.92, "in_the_perfect_film": "Ga at 1.88 Å (4 O), Ga at 2.00 Å (4 O), Zn at 2.12 Å (5 O), In at 2.29 Å (5 O)", "moved_from_there_Å": 0.03, "spin_in_s,_p_and_d": {"r²SCAN": "0.005 0.057 0.000", "LAK": "0.006 0.060 0.000", "HSE06": "0.006 0.055 0.000"}, "isotropic_coupling_MHz": {"r²SCAN": -47.7, "LAK": -50.4, "HSE06": -47.7}, "principal_values_MHz": {"r²SCAN": [-36.1, -36.2, -70.9], "LAK": [-38.9, -39.2, -73.1], "HSE06": [-36.2, -36.5, -70.3]}}, {"nucleus": "⁶⁷Zn of atom 53", "neighbours": "O at 1.93, 1.97, 2.02 and 2.31 Å; nearest metal Ga at 2.87 Å", "from_the_defect_Å": 1.96, "in_the_perfect_film": "O at 1.95, 1.99, 1.99, 2.10 and 2.33 Å; nearest metal Ga at 2.75 Å", "moved_from_there_Å": 0.08, "spin_in_s,_p_and_d": {"r²SCAN": "0.009 0.029 0.019", "LAK": "0.007 0.029 0.019", "HSE06": "0.011 0.030 0.016"}, "isotropic_coupling_MHz": {"r²SCAN": 36.1, "LAK": 28.6, "HSE06": 42.8}, "principal_values_MHz": {"r²SCAN": [28.5, 28.7, 51.2], "LAK": [20.4, 20.9, 44.5], "HSE06": [35.2, 35.5, 57.7]}}, {"nucleus": "¹⁷O of atom 138", "neighbours_(and_how_many_O_each_metal_has)": "Ga at 1.81 Å (3 O), In at 2.07 Å (5 O), In at 2.17 Å (6 O)", "from_the_defect_Å": 2.75, "in_the_perfect_film": "Ga at 1.80 Å (4 O), In at 2.03 Å (5 O), In at 2.13 Å (6 O)", "moved_from_there_Å": 0.16, "spin_in_s,_p_and_d": {"r²SCAN": "0.003 0.041 0.000", "LAK": "0.004 0.044 0.000", "HSE06": "0.004 0.039 0.000"}, "isotropic_coupling_MHz": {"r²SCAN": -30.0, "LAK": -31.5, "HSE06": -29.4}, "principal_values_MHz": {"r²SCAN": [-21.0, -21.8, -47.4], "LAK": [-22.3, -23.2, -49.0], "HSE06": [-20.8, -21.4, -45.9]}}, {"nucleus": "⁶⁹Ga of atom 15", "neighbours": "O at 1.82, 1.86, 1.89 and 2.00 Å; nearest metal Ga at 2.84 Å", "from_the_defect_Å": 1.82, "in_the_perfect_film": "O at 1.81, 1.83, 1.83 and 1.88 Å; nearest metal Zn at 2.75 Å", "moved_from_there_Å": 0.27, "spin_in_s,_p_and_d": {"r²SCAN": "0.004 0.010 0.007", "LAK": "0.002 0.008 0.007", "HSE06": "0.004 0.011 0.007"}, "isotropic_coupling_MHz": {"r²SCAN": 73.7, "LAK": 45.1, "HSE06": 63.8}, "principal_values_MHz": {"r²SCAN": [61.9, 64.5, 94.8], "LAK": [32.8, 35.5, 67.0], "HSE06": [51.8, 54.3, 85.3]}}, {"nucleus": "¹¹⁵In of atom 6", "neighbours": "O at 2.05, 2.07, 2.14, 2.15 and 2.40 Å; nearest metal In at 3.35 Å", "from_the_defect_Å": 4.3, "in_the_perfect_film": "O at 2.03, 2.03, 2.14, 2.15 and 2.47 Å; nearest metal Ga at 3.38 Å", "moved_from_there_Å": 0.06, "spin_in_s,_p_and_d": {"r²SCAN": "0.002 0.001 0.000", "LAK": "0.001 0.001 0.000", "HSE06": "0.002 0.001 0.000"}, "isotropic_coupling_MHz": {"r²SCAN": 48.6, "LAK": 38.5, "HSE06": 43.1}, "principal_values_MHz": {"r²SCAN": [47.4, 47.7, 50.8], "LAK": [37.2, 37.5, 40.8], "HSE06": [41.8, 42.1, 45.4]}}], "ESR_pattern's_standard_deviation_mT": {"whole": {"r²SCAN": 65.7, "LAK": 66.9, "HSE06": 67.2}, "without_the_nucleus_that_adds_most": {"r²SCAN": 9.0, "LAK": 7.2, "HSE06": 8.0}}, "run_times": ["r²SCAN single point with spin, and hyperfine couplings, in VASP (167 atoms): 1,375 s on 16 vCPUs (Intel Xeon).", "LAK single point with spin, and hyperfine couplings, in VASP (167 atoms): 3,511 s on 16 vCPUs (AMD EPYC).", "HSE06 single point with spin, and hyperfine couplings, in VASP (167 atoms): 5,016 s on 32 vCPUs (AMD EPYC)."]}